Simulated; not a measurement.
{"formula": "Ca2ScTaO6", "space_group": "P2_1/c", "property": "large polarons", "method": {"name": "r²SCAN, by Fröhlich's model and Feynman's solution of it, from the band masses, the Born charges and the vibrations at Γ", "program": "dft", "known_error": "In our tests on six simple semiconductors and halides, the electrons' coupling lay within 20% of the value that follows from measurements in five (listed by Devreese, arXiv:cond-mat/0004497) and was half of it in CuCl (whose measured phonon we took from memory), and holes, edges of d or f bands and compounds of Pb, Bi or Po weren't tested."}, "notes": ["Spin–orbit coupling is left out. Where an edge is made of the levels of Ta, other than s levels, it can change that carrier's mass severalfold, and the other values change with the mass.", "Masses are in electron masses, at the polar phonons' energy from each band edge, and α is the Fröhlich coupling. The model leaves out short-range forces, which can trap a carrier whatever its α.", "Here k is in the reciprocal vectors of the cell that is given.", "The remaining notes are on the crystal's structure and ground state.", "In a wide-gap oxide of Ti, V, Nb, Ta, Mo or W, the gap in r²SCAN is typically 0 to 15% below the measured edge of absorption, by our tests."], "values": {"electron_frohlich_coupling": 2.59, "electron_polaron_binding_meV": 211, "electron_polaron_mass_m_e": 1.8, "hole_frohlich_coupling": null, "hole_polaron_binding_meV": null, "hole_polaron_mass_m_e": null, "mean_longitudinal_polar_phonon_meV": 79}, "structure": {"cell": {"a": 5.487, "b": 5.655, "c": 9.586, "beta": 124.97}, "sites": [["Ca", "4e", 0.2612, 0.0507, 0.7486], ["Sc", "2a", 0, 0, 0], ["Ta", "2d", 0.5, 0, 0.5], ["O", "4e", 0.1598, 0.0337, 0.2573], ["O", "4e", 0.2576, 0.6964, 0.0492], ["O", "4e", 0.3601, 0.2108, 0.0536]], "relaxed_in": "r²SCAN", "starting_structure": "a calculated one from the Materials Project"}, "ground_state": {"method": "r²SCAN", "program": "dft", "energy_above_hull_meV_per_atom": 0, "magnetic_order": "none"}, "notes_on_the_results": {"notes": ["ε∞ is 4.30 and ε₀ is 30.0, and 1/ε∞ − 1/ε₀, as a mean over directions, is 0.199. The longitudinal polar modes that screen most lie between 56 and 92 meV.", "Electrons, at Γ: the conductivity mass is 1.0, and α uses ⟨√m⟩² = 0.95. Summed over the polar modes, α is 2.59, and with a mean phonon of 79 meV the length √(ħ/2mω) is 7.1 Å. The polaron is bound by 211 meV, and its mass is 1.8.", "Holes, at Γ: the conductivity mass is 3.8, and α uses ⟨√m⟩² = 3.2, over 2 bands. Summed over the polar modes, α is 4.70, and with a mean phonon of 79 meV the length √(ħ/2mω) is 3.9 Å. The polaron is bound by 398 meV, and its mass is 16. With the band's anisotropy, the coupling adds to the polaron's mass, to first order, as α = 5.55 would in a round band. The bands' mixing, which is left out, would make the polaron heavier. By direction and band, the masses run from about 0.55 to 9.5 or more, so one mass stands for them only roughly. The polaron's mass is unsure, since at so strong a coupling it rises steeply with any error in α, and the carrier may trap itself. Many carriers would lie further from the edge than the band was followed, so the conductivity mass and the polaron's mass are rough. None of these numbers for the holes counts as a value, since in some directions their band turns back short of the energy at which its mass is fitted, so that the fitted masses jump from one direction to the next, and since in r²SCAN another valley at a point near k = (0.37, 0, −0.13), or a flat stretch of the band, lies within 0.05 eV of their edge, and the model leaves that out.", "Each band within 0.12 eV of an edge is calculated out to 0.4 Å⁻¹ from it, and interpolated smoothly between the calculated directions. The conductivity mass is from the carriers' mean squared speed in those bands, by Boltzmann's weights. Their kT is set to two fifths of the phonons' energy, so that a parabolic band's current would be carried at that energy.", "For the coupling and the range of masses, a band is taken as a parabola in each direction, which understates α and the polaron's mass where it flattens further out. Where it doesn't reach the phonons' energy, the parabola is fitted where it comes nearest to that, and is rough. In the coupling, a split-off band counts by its Boltzmann factor at 300 K, or is left out if it's over 0.04 eV away and flat in some direction. A polaron's mass is the conductivity mass times the factor that Feynman's whole solution gives for the ellipsoid that best fits its band."]}, "run_times": {"this_property": ["r²SCAN DFPT Γ-point phonons, permittivity and Born charges with their ground state (20 atoms, 36 k-points, further k-points of its own for the field's response): 1.7 min on 16 vCPUs (Intel Xeon).", "r²SCAN single point with band energies (20 atoms, 36 k-points, bands at 105 k-points): 15 s on 16 vCPUs (Intel Xeon).", "r²SCAN single point with band energies, 3 runs (20 atoms, 36 k-points): from 27 s to 39 s (both of those: bands at 20 k-points) on 4 vCPUs (Intel Xeon), summing to 1.7 min.", "Together these used 38 vCPU-minutes."]}}